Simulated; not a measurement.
{"material": "amorphous Hf₈₉Zr₁₁ oxide", "nominal_atomic_percent": {"Hf": 29.67, "O": 66.67, "Zr": 3.67}, "how_its_cells_were_made": "The learned potential PET-MAD-S 1.6 cooled 6 melts of about 100 atoms (starting temperature 4200 to 4500 K) at 93 to 98 K/ps, with its pressure corrected to DFT's, to 45% of their starting temperature, and then to 300 K in a few ps. VASP, in r²SCAN+rVV10 without spin, then relaxed each glass's atoms and volume at 0 K. Springs kept the hot anions from pairing. So fast a quench leaves more disorder than a real glass has, and the composition may really crystallise or unmix.", "cell": "Number 5 of 6. One cell's values scatter about the glass's.", "atoms_in_the_cell": {"Hf": 30, "O": 66, "Zr": 3}, "structure": {"method": "A learned potential's quench, last relaxed in r²SCAN+rVV10 by our DFT code.", "cubic_cell_side_angstrom": 10.739, "positions_angstrom": {"Hf": [[1.02, 5.73, 0.84], [9.72, 1.61, 7.66], [4.14, 4.1, 8.39], [1.47, 10.26, 7.99], [6.25, 4.37, 10.54], [2.28, 7.11, 7.35], [6.21, 6.3, 2.47], [8.86, 6.95, 0.18], [6.79, 3.62, 6.69], [9.91, 5.6, 3.27], [9.08, 3.04, 0.45], [6.31, 9.66, 1.32], [4.33, 1.84, 5.2], [6.82, 6.84, 7.82], [9.67, 5.16, 6.3], [0.73, 4.33, 8.79], [6.76, 1.21, 9.17], [1.17, 2.64, 1.72], [6.94, 3.47, 3.57], [4.32, 2.58, 1.53], [0.94, 2.31, 5.32], [6.65, 9.51, 4.71], [4.2, 7.13, 10.09], [2.45, 4.98, 4.09], [0.1, 10.25, 0.66], [9.18, 0.8, 3.61], [2.77, 9.68, 5.05], [4.89, 9.69, 7.56], [2.52, 8.03, 2.55], [8.51, 9.45, 8.83]], "O": [[4.52, 8.85, 0.59], [10.61, 6.03, 10.0], [0.41, 4.44, 4.61], [7.7, 7.62, 9.45], [2.34, 3.41, 8.2], [3.76, 8.24, 6.26], [1.49, 0.15, 9.86], [9.95, 10.22, 2.4], [6.29, 8.04, 6.22], [5.55, 5.47, 6.78], [4.74, 0.29, 9.16], [2.47, 0.87, 4.74], [3.82, 9.25, 3.43], [6.07, 7.88, 3.73], [1.87, 9.5, 1.25], [0.55, 5.99, 7.38], [8.09, 5.19, 7.54], [5.57, 5.7, 9.18], [5.27, 8.06, 8.63], [3.15, 10.64, 7.02], [6.89, 10.27, 7.8], [7.15, 10.2, 10.44], [1.19, 8.72, 6.58], [1.35, 8.68, 4.05], [10.11, 6.89, 1.74], [7.78, 2.07, 7.49], [9.74, 1.41, 5.48], [2.64, 1.44, 1.12], [4.93, 2.36, 3.41], [9.81, 8.87, 10.38], [1.43, 3.97, 10.73], [2.75, 3.79, 2.39], [0.35, 1.86, 3.39], [3.02, 5.9, 8.81], [9.94, 3.09, 9.33], [5.26, 6.13, 0.76], [1.29, 6.17, 2.91], [5.83, 5.14, 4.21], [2.76, 3.26, 5.09], [8.19, 4.98, 0.08], [4.75, 2.97, 6.77], [2.72, 8.62, 8.83], [8.31, 4.18, 5.14], [7.33, 7.8, 1.41], [10.47, 1.56, 0.75], [8.72, 7.94, 7.24], [9.75, 6.77, 4.97], [6.1, 3.28, 8.73], [7.25, 2.44, 0.02], [2.57, 6.93, 0.67], [6.55, 2.31, 5.16], [10.56, 3.48, 6.97], [3.82, 6.48, 3.4], [7.98, 5.35, 2.78], [5.94, 3.97, 1.8], [4.32, 3.52, 10.43], [8.65, 9.79, 4.94], [0.99, 1.27, 7.12], [5.02, 0.67, 1.08], [10.06, 10.13, 7.58], [5.14, 10.59, 5.52], [8.37, 2.37, 2.59], [10.4, 4.17, 1.79], [2.99, 5.9, 5.84], [8.86, 0.71, 9.31], [7.07, 10.52, 3.02]], "Zr": [[9.96, 8.62, 5.89], [3.4, 10.54, 0.05], [4.9, 6.69, 5.25]]}}, "density": {"method": "The volume that VASP's r²SCAN+rVV10 gave after the learned potential's quench.", "known_error": "It was 4% from the measured density (root mean square) in 45 oxide glasses and dense films.", "g_per_cm3": 8.96}, "thermal_conductivity": {"method": "Calculated by the harmonic theory of Allen and Feldman, in r²SCAN+rVV10 without spin, by our plane-wave PAW DFT code. That relaxed the cell's atoms again at its volume, to 0.003 eV/Å, and found its force constants by perturbation theory, at 500 eV and Γ. They were interpolated to 4×4×4 wavevectors, with the long-ranged forces of the Born charges. A mode's diffusivity sums its couplings to the others by the heat flux, and we gave that sum's delta function a Gaussian's standard deviation of 1.1 meV, which is four spacings of the lower half of the modes. The modes have Bose–Einstein statistics, and the structure is frozen at every temperature. Anharmonicity, the long free paths of sound waves, any electrons' heat and a film's interfaces are left out.", "known_error": "It usually reads low, and it failed its check on films. For about 55 bulk oxide glasses at room temperature, it gave a median 0.8 of the measured value, and 0.65 to 1.1 for eight in ten. About a quarter of those were measured as diffusivities, which we multiplied by our own heat capacities. For 19 oxide and nitride films the median was 0.8 too, but that range was 0.5 to 1.6, and it predicted the changes between one laboratory's films no better than assuming none. In–Zn and In–Ga–Zn oxides read 0.45 to 0.75, and no oxide of Hf or Zr could be checked. Other temperatures are nearly unchecked, and the cold values can be much lower still, as Si₃N₄'s was at 100 K.", "at_300_k_w_per_m_k": 0.864, "along_x_y_and_z_at_300_k_w_per_m_k": [0.848, 0.802, 0.941], "by_temperature_w_per_m_k": {"100 K": 0.413, "150 K": 0.576, "200 K": 0.702, "250 K": 0.796, "300 K": 0.864, "400 K": 0.949, "500 K": 0.997, "600 K": 1.03}}, "dielectric_response": {"method": "Perturbation theory in r²SCAN+rVV10 by our DFT code, on a shifted 2×2×2 mesh, with the ions' part from the harmonic modes at Γ. One soft mode can dominate that part in a cell.", "known_error": "These weren't themselves checked against measurements. In 356 oxide cells both constants were a median 2% above those of a method in VASP, whose static constant erred by about 25% against measured oxides. That one was 1.6 to 1.8 times too high for five of nine films with much La or Zr, and only 0.4 to 0.6 of the four highest measured constants, those of Nb₂O₅, SrTa₂O₆, LaLuO₃ and a bismuth borate.", "electronic_dielectric_constant": 4.37, "static_dielectric_constant": 19.0, "mean_born_charges_e": {"Hf": 5.01, "O": -2.5, "Zr": 5.01}}, "run_times": ["r²SCAN+rVV10 relaxation, perturbation theory with a field and Allen–Feldman sums in our DFT code (99 atoms): 878 s on 16 vCPUs (AMD EPYC)."]}